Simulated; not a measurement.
{"formula": "Er2FeGa8", "space_group": "P4/mmm", "property": "electric field gradients and quadrupole couplings", "method": {"name": "r²SCAN", "program": "our DFT code", "known_error": "In our tests on 74 crystals, none a known magnet or with a U, 83 quadrupole couplings lay typically 10% from the measured ones, but small ones can be far off, and in four salts with nearly degenerate d orbitals Fe's Mössbauer splittings were mostly 1.6 to 3 times too large."}, "notes": ["The gradients are for atoms at rest. Vzz is the tensor's principal value of largest size. A coupling is the size of eQVzz/h, for the isotope's tabulated quadrupole moment Q (Stone, IAEA, INDC(NDS)-0833, 2021). A site's number counts its element's sites in the structure's order.", "The gradients are those of the magnetic state, whose order, uneven filling of the orbitals or slight distortion can give a site a gradient or an asymmetry that the structure's symmetry forbids. Where it makes a site's atoms differ, the largest is given. An NQR line leaves out the hyperfine field of that order, which would split it.", "In our tests on five metals of lanthanides with 4f in the core, each relaxed in both codes, our DFT code's and VASP's gradients at atoms other than the lanthanide and Pt differed by up to a quarter, and small ones and their asymmetries by more.", "Any hyperfine field from the 4f moments of Er is left out.", "The remaining notes are on the crystal's structure and ground state.", "Er is calculated as trivalent, with its 4f electrons held in the core, so their moment and levels are left out. Its PAW file is pslibrary's, regenerated with an added f projector that was set by agreement with VASP.", "r²SCAN puts the magnetic metals Cr, Fe and Co too low in energy beside many of their compounds, so one that has been made can seem unstable, most of all where that element is among its competing phases.", "r²SCAN can give a metal moments that are too large, or that the real one lacks, and can choose the wrong order."], "caution": "Some of these results are doubtful; see the notes after them.", "structure": {"cell": {"a": 4.19, "c": 11.026}, "sites": [["Er", "2g", 0, 0, 0.3081], ["Fe", "1a", 0, 0, 0], ["Ga", "2e", 0, 0.5, 0.5], ["Ga", "2h", 0.5, 0.5, 0.3065], ["Ga", "4i", 0, 0.5, 0.1183]], "relaxed_in": "r²SCAN", "starting_structure": "a calculated one from the Materials Project"}, "values": {"sites": {"Er": {"Vzz_1e21_V_per_m2": null}, "Fe": {"Vzz_1e21_V_per_m2": 1.11, "asymmetry": 0.0}, "Ga1": {"Vzz_1e21_V_per_m2": 7.24, "asymmetry": 0.0, "Vzz_axis": "at right angles to c", "isotope": "69Ga", "quadrupole_coupling_size_MHz": 29.9, "highest_NQR_line_MHz": 15.0}, "Ga2": {"Vzz_1e21_V_per_m2": 6.81, "asymmetry": 0.0, "Vzz_axis": "along c", "isotope": "69Ga", "quadrupole_coupling_size_MHz": 28.2, "highest_NQR_line_MHz": 14.1}, "Ga3": {"Vzz_1e21_V_per_m2": 12.0, "asymmetry": 0.44, "Vzz_axis": "at right angles to c", "isotope": "69Ga", "quadrupole_coupling_size_MHz": 49.8, "highest_NQR_line_MHz": 25.7}}}, "ground_state": {"method": "r²SCAN", "program": "our DFT code", "energy_above_hull_meV_per_atom": 10, "magnetic_order_without_4f_moments": "antiferromagnetic"}, "notes_on_the_results": {"notes": ["In 10²¹ V/m², Vzz comes out as −1.05 (asymmetry 0.00) at Er. That isn't given as a value, since the 4f electrons are frozen as a round shell, which leaves out their own gradient.", "By Löwdin's projections, Ga1's p orbital along the axis of Vzz holds 0.55 electrons, and the two across it 0.72 each on average; Ga2's p orbital along the axis of Vzz holds 0.58 electrons, and the two across it 0.72 each on average; Ga3's p orbital along the axis of Vzz holds 0.54 electrons, and the two across it 0.78 each on average. These counts move charge from anions to cations, so they compare only between sites with like neighbours, and to about 0.03 electron. In our tests such counts followed large changes of a gradient, but not always those of about 10%.", "At Fe, a coarser mesh of k-points may change the gradient by up to a quarter, or by 0.04 × 10²¹ V/m² where it is small."]}, "run_times": {"this_property": ["Our DFT code, r²SCAN single point with electric field gradients, 2 runs (22 atoms, spin-polarised): 72 s (243 k-points) and 1.8 min (512 k-points) on 16 vCPUs (AMD EPYC).", "Our DFT code, r²SCAN single point (22 atoms, 243 k-points, spin-polarised): 61 s on 16 vCPUs (AMD EPYC).", "Together these used 63 vCPU-minutes."]}}